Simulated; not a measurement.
{"formula": "Ba8PdAu2In", "space_group": "P2/m", "property": "relaxed structure and formation energy", "method": {"name": "r²SCAN", "program": "dft", "known_error": "On alloys and other crystals with few anions or none in our tests, it missed measured formation enthalpies by 0.05 eV per atom and volumes by 1.5% on average. Its competing phases and elements may have used any of our builds. Put on one zero, their energies agreed within 0.13 meV per atom in nine of ten, but about one magnetic run in fifty ended in another state."}, "notes": ["The values with spin–orbit coupling rest on a further run, with no atom moved. All the others leave it out.", "The hull is built from a list of measured and predicted phases of these elements, in the same method. Most of those were relaxed by a learned potential and then loosely by DFT, which in a few left the potential's cell as it was.", "In our tests the cohesive energies of 22 transition metals missed by 0.4 eV per atom on average, and a compound carries its elements' errors in proportion.", "The states at the Fermi level are averaged over about 0.1 eV.", "A label such as Ba1 counts that element's sites, in the structure's order.", "The formation energy is relative to bcc Ba, fcc Pd (ferromagnetic in r²SCAN, unlike the real metal; the moments lower that metal by about 10 meV per Pd atom), fcc Au and tetragonal In.", "Our list of phases has no other structure of this formula, so none was compared."], "structure": {"cell": {"a": 7.728, "b": 9.943, "c": 7.894, "beta": 91.19}, "sites": [["Ba", "2m", 0.2741, 0, 0.6865], ["Ba", "2n", 0.2842, 0.5, 0.6675], ["Ba", "4o", 0.219, 0.2275, 0.1807], ["Pd", "1a", 0, 0, 0], ["Au", "2l", 0.5, 0.2453, 0.5], ["In", "1b", 0, 0.5, 0]], "relaxed_in": "r²SCAN", "before_relaxation": {"source": "a calculated one from the Alexandria database", "space_group": "P2/m", "cell": {"a": 7.718, "b": 9.972, "c": 7.945, "beta": 90.9}, "sites": [["Ba", "2m", 0.2639, 0, 0.6773], ["Ba", "2n", 0.2738, 0.5, 0.6579], ["Ba", "4o", 0.229, 0.2283, 0.1719], ["Pd", "1a", 0, 0, 0], ["Au", "2l", 0.5, 0.2458, 0.5], ["In", "1b", 0, 0.5, 0]]}}, "values": {"formation_energy_eV_per_atom": -0.444, "energy_above_hull_meV_per_atom": 65, "cohesive_energy_eV_per_atom": 2.91, "band_gap_eV": 0.0, "states_at_fermi_level_per_eV_per_atom": 0.97, "unenhanced_sommerfeld_coefficient_mJ_per_K2_per_mol_of_atoms": 2.28, "density_g_per_cm3": 4.69, "volume_Å3_per_atom": 50.54, "magnetic_order": "none", "formation_energy_with_spin_orbit_eV_per_atom": -0.442, "band_gap_with_spin_orbit_eV": 0.0, "states_at_fermi_level_with_spin_orbit_per_eV_per_atom": 0.95, "dimensions_of_bonding": 3, "is_polar": false, "nearest_neighbours_Å": {"Ba–Pd": 3.15, "Ba–Au": 3.3, "Ba–In": 3.46}, "neighbours": {"Ba1": "1 Pd at 3.29 Å and 2 Au at 3.36 Å", "Ba2": "2 Au at 3.32 Å and 1 In at 3.46 Å", "Ba3": "1 Pd at 3.15 Å, 1 Au at 3.30 Å and 1 In at 3.48 Å", "Pd": "6 Ba (4 at 3.15 and 2 at 3.29 Å) [octahedron]", "Au": "6 Ba (2 at 3.30, 2 at 3.32 and 2 at 3.36 Å) [octahedron, angles 81 to 96°]", "In": "6 Ba (2 at 3.46 and 4 at 3.48 Å) [octahedron, angles 78 to 102°]"}, "lowest_mixture_of_other_formulas": [{"formula": "Ba6PdAu2", "space_group": "Pnnm", "share_of_atoms": 0.519, "formation_energy_eV_per_atom": -0.531, "structure_is_from": "Alexandria"}, {"formula": "Ba28In11", "space_group": "Imm2", "share_of_atoms": 0.25, "formation_energy_eV_per_atom": -0.395, "structure_is_by_analogy": true}, {"formula": "Ba3Au2", "space_group": "R-3", "share_of_atoms": 0.128, "formation_energy_eV_per_atom": -0.657, "structure_is_from": "the Materials Project"}, {"formula": "Ba5Pd2In", "space_group": "I4/mcm", "share_of_atoms": 0.103, "formation_energy_eV_per_atom": -0.494, "structure_is_from": "Alexandria"}], "energy_above_that_mixture_meV_per_atom": 65}, "notes_on_the_results": {"notes": ["DFT reaches this structure both by itself and after a learned potential has taken the relaxation's first steps. No distortion of lower symmetry was looked for, except any that an order of spins or orbitals brings, so the crystal may be unstable against one.", "No moments survive from a start with parallel spins."]}, "run_times": {"relaxation_and_ground_state": ["The learned potential PET-MAD, first guess at the structure, which DFT may not use (12 atoms): 10 s on 4 vCPUs (AMD EPYC).", "r²SCAN single point, 3 runs (12 atoms): from 30 s (60 k-points, light settings) to 81 s (16 k-points, spin-polarised) on 4 vCPUs (Intel Xeon), summing to 2.9 min.", "r²SCAN single point (12 atoms, 60 k-points, spin-polarised, light settings): 13 s on 16 vCPUs (AMD EPYC).", "r²SCAN relaxation, 4 runs (12 atoms): from 12 s (150 k-points, 2 steps) to 99 s (36 k-points, spin-polarised, 3 steps) on 16 vCPUs, summing to 3.6 min.", "r²SCAN single point with band energies (12 atoms, 72 k-points, bands at 138 k-points): 14 s on 16 vCPUs (AMD EPYC).", "r²SCAN single point with density of states (12 atoms, 36 k-points, 288-point k-mesh for the density of states): 10 s on 16 vCPUs (AMD EPYC).", "r²SCAN+SOC single point with density of states (12 atoms, 36 k-points, 288-point k-mesh for the density of states): 2.5 min on 16 vCPUs (Intel Xeon).", "Together these used 2.0 vCPU-hours."]}}